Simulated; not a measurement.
{"formula": "Mg5Cu2Ga5", "space_group": "C2/m", "property": "orbital make-up of the electronic states", "method": {"name": "r²SCAN, with Löwdin's projections of the states", "program": "our DFT code", "known_error": "In our tests on 61 crystals, our DFT code and VASP agreed within 0.05 eV on a centre and 1 point on a share nine times in ten, but another choice of orbitals often changes a share by 10 to 60% of itself, and typically moves a centre by 0.1 eV, or by 0.3 for an early metal's d and 0.7 for a metal's p."}, "notes": ["Our DFT code projects the states on free atoms' orbitals, made orthogonal by Löwdin's method, and our own script averages over energy, so counts and shares are approximate.", "A shell's centre is the mean energy of the middle 80% of its filled states, over all its element's atoms, and its marks are the means around their 10% and 90% points. Its count includes its share of the bonds, so a formally empty shell has one too.", "Energies are from the Fermi level, and states are counted down to −12 eV, or −17 for Ga 4s and Ga 4p. A shell may have gaps between its marks, so its centre is a mean and needn't be a level. Weight in a distant band can pull a mark far out, and the centre too.", "Densities of states are of both spins, and are converged to about 5%, except beside narrow peaks and in dips. Those at the Fermi level are averaged over about 0.1 eV, so beside a steep edge they take in its tail.", "The rest of the states lies in shells that aren't named, such as most elements' outer s, or in no orbital, as between the atoms. Most metals' empty p shells aren't projected on, so their neighbours' counts and shares take in part of that weight."], "structure": {"cell": {"a": 14.01, "b": 4.235, "c": 9.393, "beta": 130.74}, "sites": [["Mg", "2a", 0, 0, 0], ["Mg", "4i", 0.1115, 0, 0.4134], ["Mg", "4i", 0.1791, 0, 0.8257], ["Cu", "4i", 0.3494, 0, 0.7696], ["Ga", "2d", 0, 0.5, 0.5], ["Ga", "4i", 0.2629, 0, 0.3168], ["Ga", "4i", 0.4409, 0, 0.1426]], "relaxed_in": "r²SCAN", "starting_structure": "a calculated one from the Alexandria database"}, "values": {"filled_shells": {"Cu 3d": {"electrons_per_atom": 9.7, "centre_eV": -3.69, "lower_mark_eV": -4.4, "upper_mark_eV": -2.9}, "Ga 4s": {"electrons_per_atom": 1.5, "centre_eV": -6.48, "lower_mark_eV": -9.3, "upper_mark_eV": -1.9}, "Ga 4p": {"electrons_per_atom": 3.0, "centre_eV": -3.09, "lower_mark_eV": -7.0, "upper_mark_eV": -0.6}}, "states_at_the_fermi_level_per_eV_per_atom": 0.3, "mean_states_per_eV_per_atom_in_ranges_from_the_fermi_level": {"−1.5 to 0 eV": 0.32, "−0.3 to 0 eV": 0.29, "0 to 0.3 eV": 0.31, "0 to 1.5 eV": 0.34}, "shares_at_the_fermi_level_percent": {"Ga 4p": 64, "Ga 4s": 10, "Cu 3d": 5, "the rest": 21}, "states_at_the_fermi_level_per_eV_per_atom_of_its_element": {"Cu 3d": 0.088, "Ga 4s": 0.073, "Ga 4p": 0.46}}, "ground_state": {"method": "r²SCAN", "program": "our DFT code", "energy_above_hull_meV_per_atom": 62, "magnetic_order": "none"}, "notes_on_the_results": {"notes": ["Within 1.5 eV of the Fermi level the density of states, per eV and atom and averaged over about 0.1 eV, is highest (0.38) at −1.40 eV. Within 1.5 eV of the Fermi level it is lowest (0.29) at −0.70 eV."]}, "run_times": {"this_property": ["Our DFT code, r²SCAN single point with density of states (12 atoms, 9×9×9 k-mesh, 17×17×17 k-mesh for the density of states): 2.3 min on 16 vCPUs (AMD EPYC)."]}}